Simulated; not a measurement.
{"formula": "Au4PbP10", "space_group": "R3m", "property": "effective masses", "method": {"name": "r²SCAN without spin–orbit coupling or phonons, as the bare bands' conductivity masses, averaged over each edge's carriers at 300 K", "program": "The DFT code and BoltzTraP2 26.3.1", "known_error": "In our tests against HSE06 with spin–orbit coupling, r²SCAN's mean masses were 8% off for the electrons of 12 semiconductors and 13% off for the holes of nine, which were mostly too light."}, "notes": ["A carrier's mass is the harmonic mean over directions.", "The distance to the next band is the least at one k-point, among the states within 0.1 eV of the edge.", "Spin–orbit coupling on its heavy atoms can change the masses markedly.", "Coordinates of k are in the reciprocal axes of the conventional cell.", "The remaining notes are on the crystal's structure and ground state.", "Without spin–orbit coupling, the gap in r²SCAN of a compound of Pb, Bi or Po can be far wider than the real one, as it is in PbTe and Bi₂Te₃.", "With spin–orbit coupling a gap in r²SCAN is usually too narrow, so it needn't be nearer the real one than the gap without."], "values": {"electron_mass_mₑ": 0.25, "electron_masses_by_direction_mₑ": {"in the ab plane": 0.23, "along c": 0.31}, "electron_density_of_states_mass_mₑ": 0.24, "effective_density_of_conduction_states_at_300_K_per_cm3": 3e+18, "conduction_bottom_at": "zone-boundary point k = (0, 0, 1.5)", "distance_to_the_next_conduction_band_eV": 1.1, "hole_mass_mₑ": 0.35, "hole_masses_by_direction_mₑ": {"in the ab plane": 0.29, "along c": 0.54}, "hole_density_of_states_mass_mₑ": 0.32, "effective_density_of_valence_states_at_300_K_per_cm3": 4.6e+18, "valence_top_at": "Γ", "distance_to_the_next_valence_band_eV": 0.15}, "structure": {"cell": {"a": 7.596, "c": 18.542}, "sites": [["Au", "3a", 0, 0, 0], ["Au", "9b", 0.1525, 0.8475, 0.2104], ["Pb", "3a", 0, 0, 0.4347], ["P", "3a", 0, 0, 0.8689], ["P", "9b", 0.156, 0.844, 0.8278], ["P", "9b", 0.1581, 0.8419, 0.7091], ["P", "9b", 0.1749, 0.8251, 0.3374]], "relaxed_in": "r²SCAN", "starting_structure": "a guess, made by putting other elements into another crystal's structure, and relaxing or resizing it with learned potentials"}, "ground_state": {"method": "r²SCAN", "program": "dft", "energy_above_hull_meV_per_atom": 0, "magnetic_order": "none"}, "run_times": {"this_property": ["r²SCAN single point with band energies (15 atoms, 4×4×4 k-mesh, bands at 32 k-points): 33 s on 4 vCPUs (Intel Xeon).", "r²SCAN single point with band energies, 5 runs (15 atoms, 4×4×4 k-mesh): from 22 s (bands at 100 k-points) to 47 s (bands at 320 k-points) on 16 vCPUs (Intel Xeon), summing to 3.2 min.", "BoltzTraP2, band interpolation and Boltzmann transport (15 atoms, 7 bands, 499 irreducible k-points): 12 s on 4 vCPUs (AMD EPYC).", "Together these used 54 vCPU-minutes."]}}